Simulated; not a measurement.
{"formula": "RbNpF5", "space_group": "C2/c", "property": "relaxed structure and formation energy", "method": {"name": "r²SCAN+U (U = 1 eV on Np)", "program": "dft", "known_error": "On 18 oxides and halides of Np and Pu in our tests, each left out of the fit of its elements' energies, it missed measured formation enthalpies by 0.04 eV per atom on average, but, partly against estimated enthalpies, it put some halides 0.05 to 0.27 too low."}, "notes": ["The values with spin–orbit coupling rest on a further run, with no atom moved and the spins started along c. All the others leave it out.", "The hull is built from a list of measured and predicted phases of these elements, in the same method. Most of those were relaxed by a learned potential and then loosely by DFT, which in a few left the potential's cell as it was.", "The energies of the metals with a U, and of O₂, F₂ and Cl₂, each have a shift that is fitted to measured formation enthalpies.", "In our tests on halides, partly against estimated enthalpies, the method favoured trivalent Np too much, by up to 0.25 eV per atom, which bears on the energy above the hull.", "A label such as F1 counts that element's sites, in the structure's order.", "The formation energy is relative to bcc Rb, Np's fitted energy and F₂'s fitted energy.", "Our list of phases has no other structure of this formula, so none was compared.", "The moments on neptunium are the spins alone, without the orbital moment, which opposes the spin and is usually as large or larger. The real moments on neptunium, and their order, may be quite different, or they may vanish.", "Neptunium has no stable isotope, so this crystal is radioactive.", "The formation energy isn't corrected for spin–orbit coupling.", "In our tests on NpO₂ and PuO₂, the gap in r²SCAN+U was 0.9 to 1.4 eV too narrow (against the measured gaps in McCleskey et al., J. Appl. Phys. 113, 013515, 2013).", "With spin–orbit coupling a gap in r²SCAN+U is usually too narrow, so it needn't be nearer the real one than the gap without.", "r²SCAN+U can choose the wrong magnetic order, or give one to a crystal that really has none."], "caution": "Some of these results are doubtful; see the notes after them.", "structure": {"cell": {"a": 10.71, "b": 7.8, "c": 9.037, "beta": 114.79}, "sites": [["Rb", "4e", 0, 0.4764, 0.25], ["Np", "4a", 0, 0, 0], ["F", "4e", 0, 0.0414, 0.25], ["F", "8f", 0.0055, 0.2737, 0.9806], ["F", "8f", 0.2172, 0.0086, 0.6087]], "relaxed_in": "r²SCAN+U (U = 1 eV on Np)", "before_relaxation": {"source": "a calculated one from the Alexandria database", "space_group": "C2/c", "cell": {"a": 10.558, "b": 7.844, "c": 9.062, "beta": 112.69}, "sites": [["Rb", "4e", 0, 0.4754, 0.25], ["Np", "4a", 0, 0, 0], ["F", "4e", 0, 0.0441, 0.25], ["F", "8f", 0.0106, 0.2712, 0.9805], ["F", "8f", 0.216, 0.0149, 0.6012]]}}, "values": {"formation_energy_eV_per_atom": -3.67, "energy_above_hull_meV_per_atom": 80, "band_gap_eV": 2.81, "gap_is_direct": true, "least_direct_gap_eV": 2.81, "density_g_per_cm3": 4.05, "volume_Å3_per_atom": 24.48, "magnetic_order": "antiferromagnetic", "kind_of_order_is_decided_in_this_method": true, "net_moment_μB_per_formula_unit": 0.0, "band_gap_with_spin_orbit_eV": 2.67, "dimensions_of_bonding": 3, "is_polar": false, "nearest_neighbours_Å": {"Np–F": 2.11, "Rb–F": 2.75}, "neighbours": {"Rb": "7 F (6 at 2.75 to 2.92 and 1 at 3.39 Å) [distorted RbF₇ pentagonal bipyramid]", "Np": "6 F (2 at 2.11, 2 at 2.14 and 2 at 2.28 Å) [NpF₆ octahedron]", "F1": "2 Np at 2.28 Å (164° apart) and 1 Rb at 3.39 Å", "F2": "1 Np at 2.14 Å and 2 Rb at 2.84 and 2.92 Å", "F3": "1 Np at 2.11 Å and 1 Rb at 2.75 Å"}, "lowest_mixture_of_other_formulas": [{"formula": "Rb2NpF6", "space_group": "Cmcm", "share_of_atoms": 0.514, "formation_energy_eV_per_atom": -3.613, "structure_is_by_analogy": true}, {"formula": "RbNp3F13", "space_group": "Pmc2_1", "share_of_atoms": 0.486, "formation_energy_eV_per_atom": -3.896, "structure_is_by_analogy": true}], "energy_above_that_mixture_meV_per_atom": 80}, "notes_on_the_results": {"notes": ["DFT reaches this structure both by itself and after a learned potential has taken the relaxation's first steps. No distortion of lower symmetry was looked for, except any that an order of spins or orbitals brings, so the crystal may be unstable against one.", "Through its 6 F, Np shares corners with 2 Np (Np–F–Np 164°). That count leaves out Rb.", "The relaxed crystal is itself among the listed phases, one from Alexandria.", "Occupations of the f shells' natural orbitals, out of 1 for each spin, with U = 1 eV on Np: Np, majority 1.00 × 3, 0.15, 0.13, 0.07, 0.00 and minority 0.11, 0.10, 0.06, 0.04, 0.03 × 2, 0.00. These 5f orbitals are found without spin–orbit coupling, which would mix them, so the real states are combinations of them.", "The electrons with a U may settle in several states, and this is the lowest that a search found in this cell.", "The band gap is direct, at the zone-boundary point k = (1, 0, 0). The conduction bands are as low at the zone-boundary point k = (0.5, 0.5, −0.5), to within 0.01 eV. Here k is in the reciprocal axes of the conventional cell."]}, "run_times": {"relaxation_and_ground_state": ["The learned potential PET-OMat, first guess at the structure, which DFT may not use (14 atoms): 17 s on 4 vCPUs (AMD EPYC).", "r²SCAN+U single point, 10 runs (14 atoms): from 25 s (16 k-points, spin-polarised, light settings) to 2.4 min (32 k-points, spin-polarised) on 4 vCPUs (Intel Xeon), summing to 12 min.", "r²SCAN+U single point, 7 runs (spin-polarised): from 21 s (28 atoms, 16 k-points, light settings) to 95 s (28 atoms, 18 k-points, light settings) on 16 vCPUs (Intel Xeon), summing to 5.9 min.", "r²SCAN+U search for the lowest filling of the orbitals, 3 runs (14 atoms, 9 k-points, spin-polarised, light settings): 25 to 63 s each on 4 vCPUs (Intel Xeon), summing to 2.1 min.", "r²SCAN+U relaxation, 2 runs (14 atoms, spin-polarised): 38 s (18 k-points, 4 steps) and 2.6 min (32 k-points, 12 steps) on 16 vCPUs (Intel Xeon).", "r²SCAN+U single point with band energies, 3 runs (14 atoms, spin-polarised): from 27 s (18 k-points, bands at 16 k-points) to 2.5 min (128 k-points, bands at 124 k-points) on 16 vCPUs, summing to 3.7 min.", "r²SCAN+U+SOC single point with band energies, 2 runs (14 atoms, 18 k-points): 2.9 min (bands at 16 k-points) and 12 min (with a search for the band edges over many further k-points) on 16 vCPUs (Intel Xeon).", "Together these used 8.3 vCPU-hours."]}}